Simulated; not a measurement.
{"formula": "La3Si2O7Cl3", "space_group": "P2_1", "property": "large polarons", "method": {"name": "r²SCAN, by Fröhlich's model and Feynman's solution of it, from the band masses, the Born charges and the vibrations at Γ", "program": "dft", "known_error": "In our tests on six simple semiconductors and halides, the electrons' coupling lay within 20% of the value that follows from measurements in five (listed by Devreese, arXiv:cond-mat/0004497) and was half of it in CuCl (whose measured phonon we took from memory), and holes, edges of d or f bands and compounds of Pb, Bi or Po weren't tested."}, "notes": ["Masses are in electron masses, at the polar phonons' energy from each band edge, and α is the Fröhlich coupling. The model leaves out short-range forces, which can trap a carrier whatever its α.", "Here k is in the reciprocal vectors of the cell that is given.", "The remaining notes are on the crystal's structure and ground state.", "The gap in r²SCAN is typically 20 to 30% too narrow, by our tests."], "caution": "Some of these results are doubtful; see the notes after them.", "values": {"electron_frohlich_coupling": 17.7, "electron_polaron_binding_meV": null, "electron_polaron_mass_m_e": null, "hole_frohlich_coupling": 8.34, "hole_polaron_binding_meV": null, "hole_polaron_mass_m_e": null, "mean_longitudinal_polar_phonon_meV": 45}, "structure": {"cell": {"a": 5.382, "b": 12.168, "c": 7.929, "beta": 108.82}, "sites": [["La", "2a", 0.0229, 0, 0.4213], ["La", "2a", 0.2878, 0.9745, 0.9707], ["La", "2a", 0.4359, 0.2535, 0.2999], ["Si", "2a", 0.217, 0.6611, 0.9347], ["Si", "2a", 0.3903, 0.5494, 0.3156], ["O", "2a", 0.0884, 0.1226, 0.129], ["O", "2a", 0.1008, 0.5075, 0.3072], ["O", "2a", 0.2698, 0.7876, 0.9021], ["O", "2a", 0.359, 0.5935, 0.811], ["O", "2a", 0.377, 0.6219, 0.1381], ["O", "2a", 0.4125, 0.9487, 0.6966], ["O", "2a", 0.4474, 0.1112, 0.5031], ["Cl", "2a", 0.0122, 0.75, 0.4937], ["Cl", "2a", 0.1593, 0.3743, 0.9405], ["Cl", "2a", 0.4583, 0.8803, 0.3362]], "relaxed_in": "r²SCAN", "starting_structure": "a measured one from the Crystallography Open Database"}, "ground_state": {"method": "r²SCAN", "program": "dft", "energy_above_hull_meV_per_atom": 0, "magnetic_order": "none"}, "notes_on_the_results": {"notes": ["ε∞ is 3.59 and ε₀ is 13.7, and 1/ε∞ − 1/ε₀, as a mean over directions, is 0.205. The longitudinal polar modes that screen most lie between 23 and 122 meV. One mean stands for them only roughly.", "Electrons, at Γ: the conductivity mass is 29, and α uses ⟨√m⟩² = 23. Summed over the polar modes, α is 17.72, and with a mean phonon of 46 meV the length √(ħ/2mω) is 1.9 Å. The polaron is bound by 1650 meV, and its mass is 69000. With the band's anisotropy, the coupling adds to the polaron's mass, to first order, as α = 22.75 would in a round band. By direction and band, the masses run from about 7.8 to 100 or more, so one mass stands for them only roughly. The polaron's binding and mass count as no value, since so strongly coupled a carrier may well trap itself and hop, which a large polaron's model doesn't describe. Many carriers would lie further from the edge than the band was followed, so the conductivity mass and the polaron's mass are rough.", "Holes, at a point near k = (0.11, 0, 0.11): the conductivity mass is 6.2, and α uses ⟨√m⟩² = 5.1. Summed over the polar modes, α is 8.34, and with a mean phonon of 45 meV the length √(ħ/2mω) is 4.1 Å. The polaron is bound by 468 meV, and its mass is 280. By direction and band, the masses run from about 3.0 to 12 or more, so one mass stands for them only roughly. The polaron's binding and mass count as no value, since so strongly coupled a carrier may well trap itself and hop, which a large polaron's model doesn't describe.", "Each band within 0.12 eV of an edge is calculated out to 0.4 Å⁻¹ from it, and interpolated smoothly between the calculated directions. The conductivity mass is from the carriers' mean squared speed in those bands, by Boltzmann's weights. Their kT is set to two fifths of the phonons' energy, so that a parabolic band's current would be carried at that energy.", "For the coupling and the range of masses, a band is taken as a parabola in each direction, which understates α and the polaron's mass where it flattens further out. Where it doesn't reach the phonons' energy, the parabola is fitted where it comes nearest to that, and is rough. In the coupling, a split-off band counts by its Boltzmann factor at 300 K, or is left out if it's over 0.04 eV away and flat in some direction. A polaron's mass is the conductivity mass times the factor that Feynman's whole solution gives for the ellipsoid that best fits its band."]}, "run_times": {"this_property": ["r²SCAN DFPT Γ-point phonons, permittivity and Born charges with their ground state (30 atoms, 24 k-points, further k-points of its own for the field's response): 2.5 min on 16 vCPUs (AMD EPYC).", "r²SCAN single point with band energies, 2 runs (30 atoms, 24 k-points): 50 s (bands at 105 k-points) and 76 s (bands at 197 k-points) on 16 vCPUs (AMD EPYC).", "r²SCAN single point with band energies (30 atoms, 24 k-points, bands at 1 k-point): 22 s on 4 vCPUs (AMD EPYC).", "Together these used 74 vCPU-minutes."]}}